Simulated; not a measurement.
{"property": "XPS core-level shifts at a defect", "host": "wurtzite ZnO", "formula": "ZnO", "space_group": "P6_3mc", "defect": "Mg on a site of Zn next to Si on a site of Zn", "symbol": "Mg_Zn–Si_Zn(+2)", "charge": 2, "series": ["Core-level shifts of Mg in wurtzite ZnO", "Core-level shifts of Si in wurtzite ZnO", "Core-level shifts of the host's atoms around a guest on a site of Zn next to Si on a site of Zn in wurtzite ZnO"], "method": "Every value is calculated by DFT, and not measured, in the plane-wave PAW program VASP 6.6.1. The cell has 140 sites, on a lattice from r²SCAN in our DFT code, with one mean-value k-point, a cutoff of 410 eV, a finer grid for the density than usual and the PAW files Mg_GW, O, Si_GW and Zn. The start is the lowest state of this charge in an earlier search of many sites, shapes and spins, in r²SCAN and HSE06. Its relaxation is in the meta-GGA r²SCAN, as a closed shell. That state's bonds, charges and core levels are used to choose at most three atoms, within 5.5 Å of the defect. On that structure, r²SCAN, the screened hybrid HSE06 and the GGA PBEsol give each one's binding energy as the difference of two total energies (ΔSCF), without and with a whole core hole. Its electron leaves the cell, the valence electrons relax, and the atoms and the other core electrons are held. The hole has no spin, and there is no spin–orbit coupling. Such an energy holds a constant of the PAW file, so only its shift is given, from a reference in the same supercell. Our own code aligns each cell with the perfect one by its far atoms' core levels, and takes out the potential of a charged defect's images, as Kumagai and Oba's point charges (Phys. Rev. B 89, 195205) in the crystal's calculated static permittivity. Bader charges are from critic2, with the smooth valence density summed in the whole density's basins, so they can differ from all-electron ones. The warm-ups start from neutral atoms' density, which in a charged cell draws a harmless warning from VASP's mixer (BRMIX).", "definitions": "A positive shift is to a higher binding energy. It's that between two peaks of one sample, with one Fermi level, in the limit of few defects. A defect that moves the Fermi level also moves all the peaks together, which isn't counted. A charged defect's own potential is counted, with no screening by free carriers or by a nearby defect of the other sign. The initial-state part is from the Kohn–Sham core level in the ground state, and the screening part is the rest, which is negative where the electrons screen the hole better than at the reference. The final state is the one that an SCF with a closed shell reached, and there are no satellites, widths or intensities. Few atoms lie beside a dilute defect, so a shift doesn't show that its peak could be seen. A small v is a vacancy.", "lab_check": "This method missed its lab check, whose mark was a mean miss of 25%. On 36 shifts of a host's atom with one or two known bonds changed, r²SCAN's mean miss was 0.63 eV, or 56% of the measured shifts' mean size (59% in HSE06 and 52% in PBEsol). Of the 34 that were measured at 0.3 eV or more, it gave 33 the right sign and 1 almost no shift, but it gave the smaller shift of Si–H in silicon the wrong sign. All are lines of O, C, Si, Ge or As, so no metal's line was checked, and none was measured at a lone defect in a bulk crystal. They are of the same bond at a surface, at an interface or in a film, where its strain, screening and charge differ. Our shift was too large in 13 of the 14 where our defect was charged (mostly O–H), and too small in 15 of the 22 where it was neutral. On 6 shifts between two forms of a guest, mostly in heavily doped or implanted samples, r²SCAN's mean miss was 2.55 eV (89%), with every sign right. Most of that miss is from two shifts in SiO₂ between forms of opposite charge, which it made about 2.5 times too large.", "known_error": "In our tests in r²SCAN, a cell about twice as large moved 35 shifts at 16 charged defects by a mean 0.02 eV (1.5% of their mean size) and at most 0.08, and 12 shifts at 6 neutral ones by a mean 0.04 eV (6%) and at most 0.15, at a deep defect in silicon. A cutoff of 600 eV with harder PAW files for the light elements moved 20 shifts by a mean 0.01 eV (0.7%). Like atoms' core levels in the perfect cells differ by up to 0.04 eV, and mostly by under 0.01, so a shift of under 0.1 eV means little. Searching 61 defects again, with three times the random moves, found a lower state at 7 of their 183 stable charges (4%).", "notes": ["In our test on one pair of gas molecules, the frozen core of this PAW file for Mg made the Mg 2p shift 13% larger than all-electron ΔSCF's in PySCF.", "In our tests on a few gas molecules, the frozen core of this PAW file for Si made Si 2p shifts about 10% larger than all-electron ΔSCF's in PySCF with bonds to F or Cl, and about 20% with bonds to O."], "lines": [{"line": "Mg 2p", "atom": "Mg1", "which": "the defect's own Mg", "neighbours_in_r²SCAN": "4 O at 1.94 to 2.06 Å", "Bader_charge_in_r²SCAN_e": 1.67, "against": "the line of Mg_Zn(0) in the same crystal", "shift_eV": {"r²SCAN": 1.16, "HSE06": 1.2, "PBEsol": 1.12}, "agreement_between_methods": "The three methods agree on the sign. They span 0.08 eV, or 7% of their mean size.", "parts_in_r²SCAN_eV": {"initial_state": 1.11, "screening": 0.05}, "alignment_and_images_included_in_r²SCAN_eV": 0.76, "reference_sites_in_r²SCAN": [{"neighbours": "4 O at 1.95 to 1.96 Å", "Bader_charge_e": 1.66}]}, {"line": "Si 2p", "atom": "Si2", "which": "the defect's own Si", "neighbours_in_r²SCAN": "4 O at 1.66 to 1.67 Å", "Bader_charge_in_r²SCAN_e": 3.19, "against": "the line of Si_Zn(+2) in the same crystal", "shift_eV": {"r²SCAN": 0.03, "HSE06": 0.03, "PBEsol": 0.03}, "agreement_between_methods": "The three methods agree that it's within 0.1 eV of zero. They span 0.00 eV.", "parts_in_r²SCAN_eV": {"initial_state": 0.01, "screening": 0.02}, "alignment_and_images_included_in_r²SCAN_eV": 0.0, "reference_sites_in_r²SCAN": [{"neighbours": "4 O at 1.66 to 1.67 Å", "Bader_charge_e": 3.19}]}, {"line": "O 1s", "atom": "O6", "which": "the O whose bonds the defect changes most, or one of several such, which is on or near a site of its own, 1.7 Å from the nearest part of the defect", "neighbours_in_r²SCAN": "1 Si at 1.67 Å, 1 Mg at 2.06 Å and 2 Zn at 2.15 Å", "Bader_charge_in_r²SCAN_e": -1.54, "against": "the line of O in the perfect crystal", "shift_eV": {"r²SCAN": 2.21, "HSE06": 2.31, "PBEsol": 2.03}, "agreement_between_methods": "The three methods agree on the sign. They span 0.28 eV, or 13% of their mean size.", "parts_in_r²SCAN_eV": {"initial_state": 1.65, "screening": 0.56}, "alignment_and_images_included_in_r²SCAN_eV": 0.78, "reference_sites_in_r²SCAN": [{"neighbours": "4 Zn at 1.97 to 1.98 Å", "Bader_charge_e": -1.27}]}], "structure_in_r²SCAN": {"shape": "One Mg lies on a 4-fold site of Zn, with 4 O at 1.94 to 2.06 Å. One Si lies on a 4-fold site of Zn, with 4 O at 1.66 to 1.67 Å. Those two atoms are 3.18 Å apart.", "largest_force_eV_per_Å": 0.03, "triplet_above_the_closed_shell_at_this_structure_and_k_point_eV": 2.04, "nearest_and_most_shifted_atoms": {"columns": "atom, x, y and z (Å from the defect's middle), Bader charge (e), and initial-state shift (eV; Mg 2p, O 1s, Si 2p and Zn 2p) from its own site in the perfect crystal, or for one of the defect's own atoms from its reference", "rows": ["Mg1 0.000 -0.933 1.285 +1.67 +1.11", "Si2 0.000 0.934 -1.285 +3.19 +0.01", "O3 -1.362 1.718 -1.821 -1.49 +1.69", "O4 1.361 1.719 -1.821 -1.49 +1.70", "O5 0.000 -0.641 -1.817 -1.50 +1.70", "O6 0.000 0.915 0.382 -1.54 +1.65", "O7 1.602 -1.842 0.679 -1.35 +0.52", "O8 -1.601 -1.841 0.678 -1.35 +0.52", "O9 0.000 -0.910 3.229 -1.36 +0.45", "Zn10 1.675 -1.878 -1.271 +1.27 +1.10", "Zn11 -1.671 -1.879 -1.273 +1.27 +1.10", "Zn12 1.600 -1.860 3.916 +1.28 +0.56", "Zn13 -1.602 -1.861 3.915 +1.28 +0.56", "Zn14 -1.622 -3.727 1.306 +1.28 +0.57", "Zn15 1.623 -3.727 1.308 +1.28 +0.57", "Zn16 -1.664 1.903 1.317 +1.27 +1.15", "Zn17 1.667 1.904 1.317 +1.27 +1.15"]}, "references": {"Mg_Zn(0)": "One Mg lies on a 4-fold site of Zn, with 4 O at 1.95 to 1.96 Å.", "Si_Zn(+2)": "One Si lies on a 4-fold site of Zn, with 4 O at 1.66 to 1.67 Å."}, "primitive_cell_Å": ["3.2354 0.0000 0.0000", "-1.6177 2.8020 0.0000", "0.0000 0.0000 5.2115"], "supercell_matrix": [[2, 4, -1], [1, -3, -1], [-4, -3, -1]], "nearest_image_Å": 12.4}, "run_times": ["r²SCAN relaxation in VASP, with core levels and a triplet's single point, 3 runs (140 atoms): 430 to 1,008 s each on 16 vCPUs (AMD EPYC, Intel Xeon).", "r²SCAN relaxation of the perfect cell in VASP, with core levels (140 atoms): 606 s on 16 vCPUs (AMD EPYC).", "r²SCAN single point in VASP, and its Bader charges in critic2, 4 runs (140 atoms): 337 to 525 s each on 16 vCPUs (AMD EPYC).", "r²SCAN single points without a core hole and with each, in VASP, from a semilocal warm-up, 4 runs (140 atoms): 648 to 2,914 s each on 16 vCPUs (AMD EPYC).", "HSE06 single point without a core hole, in VASP, from a semilocal warm-up, 4 runs (140 atoms): 999 to 1,409 s each on 16 vCPUs (AMD EPYC, Intel Xeon).", "HSE06 single point with a core hole, in VASP, from a semilocal warm-up, 6 runs (140 atoms): 1,429 to 2,109 s each on 16 vCPUs (AMD EPYC, Intel Xeon).", "PBEsol single points without a core hole and with each, in VASP, from a semilocal warm-up, 4 runs (140 atoms): 322 to 687 s each on 16 vCPUs (AMD EPYC).", "PBEsol single point without a core hole, in VASP, from a semilocal warm-up (140 atoms): 241 s on 16 vCPUs (AMD EPYC)."]}